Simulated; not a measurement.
{"formula": "NaLuZn2F8", "space_group": "I422", "property": "spin–orbit splittings at the band edges", "method": {"name": "r²SCAN with spin–orbit coupling", "program": "dft", "known_error": "In our tests on 11 semiconductors with no atom heavier than tellurium, r²SCAN's split-off energies were typically 5% under the measured ones (in Carrier and Wei, arXiv:cond-mat/0403409), while its gaps are usually too narrow, and its spin splittings have had only one test against measurement (Sakano et al., arXiv:1205.3005)."}, "notes": ["The bands, and so the gap, were made self-consistent with spin–orbit coupling, with no atom moved.", "r²SCAN puts lutetium's filled 4f level too high, so it may form the valence top here or mix into it, where a real crystal's doesn't.", "Coordinates of k are in the reciprocal axes of the conventional cell.", "The remaining notes are on the crystal's structure and ground state.", "The gap of a halide in r²SCAN is typically 25 to 35% too narrow, by our tests."], "structure": {"cell": {"a": 5.287, "c": 10.309}, "sites": [["Na", "2a", 0, 0, 0], ["Lu", "2b", 0, 0, 0.5], ["Zn", "4d", 0, 0.5, 0.25], ["F", "16k", 0.1828, 0.2952, 0.6227]], "relaxed_in": "r²SCAN", "starting_structure": "a calculated one, made by putting other elements into a structure from the Materials Project or the Crystallography Open Database and relaxing it with the learned potential PET-OMat"}, "values": {"r²SCAN_gap_without_the_coupling_eV": 5.13, "r²SCAN_gap_with_the_coupling_eV": 4.96, "valence_top_at": "near k = (0.47, 0.47, 0.02)", "conduction_bottom_at": "Γ", "valence_spin_splitting_meV": 8, "valence_spin_splitting_coefficient_α_eV_Å": 0.08, "conduction_spin_splitting_meV": 0, "conduction_spin_splitting_coefficient_α_eV_Å": "under 0.05"}, "ground_state": {"method": "r²SCAN", "program": "dft", "energy_above_hull_meV_per_atom": 48, "magnetic_order": "none"}, "notes_on_the_results": {"notes": ["Without the coupling, neither edge is a threefold level that lies clear of the other bands, so no split-off energy is given.", "Spins at the valence edge: the band's two branches lie 8.4 meV apart. The edge lies 0.054 Å⁻¹ from the zone-boundary point k = (0.5, 0.5, 0), where time reversal makes them meet, and 1.8 meV higher than the band there. Near that point they part by 2αk, with a linear coefficient α of 0.08 eV Å along [1 1 0] and next to nothing across it. The spins keep mostly to one axis, along [1 1 0]. Their component along it makes up 99% of their squared length, with each direction of k weighted by its splitting squared. The points that are equivalent to it, or nearly, have other axes, and over them all the share is 50%. Rashba's pattern makes up 0% of the spins' squared length, with the same weights.", "Spins at the conduction edge: the band's two branches lie within 1 meV of each other. Near Γ they have no splitting that is linear in k, or one with a coefficient under 0.05 eV Å."]}, "run_times": {"this_property": ["r²SCAN+SOC single point with band energies (12 atoms, 75 k-points, with a search for the band edges over many further k-points): 29 s on 16 vCPUs (Intel Xeon)."]}}